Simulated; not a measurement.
{"formula": "Ti3IrPtIn3", "space_group": "P-6", "property": "Bader charges", "method": {"name": "r²SCAN, with Bader's analysis of the density", "program": "our DFT code", "known_error": "In our tests on over 100 crystals, our DFT code's and VASP's mean charges of an element differed by 0.01 e in the median, and by about 0.3 e at most, in perchlorates, where our DFT code's match a calculation with all the electrons."}, "notes": ["A Bader charge is not an oxidation state: in a salt it's usually smaller, and in an alloy it also counts how the atoms share the space.", "Our own script averages the atoms' charges, and gives any maximum of the density on a bond between two like atoms of a non-metal or metalloid to those atoms.", "Electrons between the atoms, as in an electride, count as an atom's unless the density has a maximum there.", "The values leave out spin–orbit coupling."], "caution": "The crystal's structure or ground state is in some doubt; see the notes after the results.", "structure": {"cell": {"a": 7.389, "c": 3.025}, "sites": [["Ti", "3j", 0.0744, 0.3245, 0], ["Ir", "1b", 0, 0, 0.5], ["Pt", "1d", "1/3", "2/3", 0.5], ["In", "3k", 0.4316, 0.3361, 0.5]], "relaxed_in": "r²SCAN", "starting_structure": "a calculated one from the Open Quantum Materials Database"}, "values": {"mean_charges_e": {"Ti": 1.39, "Ir": -1.83, "Pt": -1.66, "In": -0.23}, "mean_basin_volumes_Å3": {"Ti": 10.7, "Ir": 23.1, "Pt": 23.3, "In": 21.5}}, "ground_state": {"method": "r²SCAN", "program": "our DFT code", "energy_above_hull_meV_per_atom": 2, "magnetic_order": "ferrimagnetic", "kind_of_order_is_decided_in_this_method": false}, "notes_on_the_results": {"notes": ["The remaining notes are on the crystal's structure and ground state.", "DFT often gives a metal weak moments that the real one lacks, so this one's may not be real.", "In its magnetic order, a distortion strains the crystal by up to 0.3% and shifts atoms by up to 0.03 Å, which is averaged out in the structure that is given."]}, "run_times": {"this_property": ["Our DFT code, r²SCAN single point with Bader charges (8 atoms, 768 k-points, spin-polarised): 68 s on 16 vCPUs (AMD EPYC)."]}}